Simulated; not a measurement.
{"series": "CCHCHCHC* → CHCHC* + CHC*, on the clean faces of conductors", "what_changes": "the face", "about": "These values are gathered from the members' own records, and the series may have further members that aren't given here. A pair of members is compared in the methods that have both. The methods disagree on it if two put it in opposite orders, each by more than any stated margin, and it's otherwise too close to tell if one is within that margin. Signs are counted likewise. A percentage is null where the mean size is within the margin. Agreement between methods doesn't show that they're right.", "quantities": [{"quantity": "the reaction's energy, in eV", "methods_and_checks": ["Plane-wave PAW DFT. rev-vdW-DF2 made the structures and vibrations, from starts that learned potentials proposed, and r²SCAN+rVV10, optB88-vdW and RPBE are single points on those structures. optB88-vdW is close kin to rev-vdW-DF2, so their agreement shows little, and RPBE has no dispersion, so it binds large fragments too weakly. A star marks what is adsorbed. Each fragment is alone in its cell on a clean face, where a film that grows is crowded and rough. Energies are electronic, with no zero-point energy unless they say so. Against 9 binding energies of H, O and small molecules on Ru, Rh and Ir, derived from measurements, the mean absolute error was 0.33 eV (29% of the mean size) in rev-vdW-DF2, 0.49 (43%) in r²SCAN+rVV10, 0.33 (29%) in optB88-vdW and 0.29 (25%) in RPBE. In rev-vdW-DF2, all of them were too strong. RPBE's error is mostly that of NH₃ and two alkanes, which it binds too weakly or not at all. In rev-vdW-DF2, 7 differences between them of over 0.2 eV (0.61 on average) were 25% off, and 100% had the right sign. So rev-vdW-DF2 missed our pass mark (0.2 eV and 25%, with differences under 50% off and 85% right in sign). Trends between faces are barely tested. No measured case had a halogen, a precursor or a large ligand, or was on Mo or a compound."], "members": [{"member": "Al₃Ta(110)", "rev-vdW-DF2": 0.45, "r²SCAN+rVV10": 0.5, "optB88-vdW": 0.49, "RPBE": 0.51}, {"member": "Al₃Ti(110)", "rev-vdW-DF2": 0.39, "r²SCAN+rVV10": 0.36, "optB88-vdW": 0.29, "RPBE": 0.49}, {"member": "D0₂₃-ZrAl₃(110)", "rev-vdW-DF2": 0.3, "r²SCAN+rVV10": 0.37, "optB88-vdW": 0.36, "RPBE": 0.44}, {"member": "Ir(100)", "rev-vdW-DF2": -0.04, "r²SCAN+rVV10": -0.09, "optB88-vdW": -0.02, "RPBE": -0.06}, {"member": "Mo₃Si(110)", "rev-vdW-DF2": -0.06, "r²SCAN+rVV10": -0.15, "optB88-vdW": 0.03, "RPBE": 0.22}, {"member": "NiSi₂(111)", "note": "CCHCHCHC* moves an atom of the slab by 0.81 Å, so it doesn't simply lie on the face as that was cut.", "rev-vdW-DF2": 0.43, "r²SCAN+rVV10": 0.29, "optB88-vdW": 0.44, "RPBE": 0.32}, {"member": "Rh(211)", "rev-vdW-DF2": -0.08, "r²SCAN+rVV10": -0.24, "optB88-vdW": -0.01, "RPBE": -0.09}, {"member": "Ru(0001)", "rev-vdW-DF2": 0.61, "r²SCAN+rVV10": 0.53, "optB88-vdW": 0.71, "RPBE": 0.67}, {"member": "Ru(10-11)", "rev-vdW-DF2": 0.07, "r²SCAN+rVV10": -0.02, "optB88-vdW": 0.23, "RPBE": 0.16}, {"member": "ScSi(010)", "rev-vdW-DF2": 0.64, "r²SCAN+rVV10": 0.55, "optB88-vdW": 0.5, "RPBE": 0.47}, {"member": "TaSi₂(10-12)", "note": "CHCHC* moves an atom of the slab by 0.76 Å, so it doesn't simply lie on the face as that was cut.", "rev-vdW-DF2": -0.65, "r²SCAN+rVV10": -0.72, "optB88-vdW": -0.72, "RPBE": -0.63}, {"member": "γ-TiAl(110)", "rev-vdW-DF2": 0.46, "r²SCAN+rVV10": 0.4, "optB88-vdW": 0.5, "RPBE": 0.7}, {"member": "θ-CuAl₂(101)", "rev-vdW-DF2": 0.5, "r²SCAN+rVV10": 0.47, "optB88-vdW": 0.49, "RPBE": 0.52}], "agreement": {"margin": 0.05, "all methods but RPBE": {"on_each_member's_sign": {"agree": 9, "disagree": 0, "too_close_to_tell": 4}, "on_each_pair's_order": {"agree": 59, "disagree": 3, "too_close_to_tell": 16}}, "all methods": {"on_each_member's_sign": {"agree": 9, "disagree": 1, "too_close_to_tell": 3}, "on_each_pair's_order": {"agree": 53, "disagree": 8, "too_close_to_tell": 17}}, "r²SCAN+rVV10 against rev-vdW-DF2": {"on_each_member's_sign": {"agree": 11, "disagree": 0, "too_close_to_tell": 2}, "on_each_pair's_order": {"agree": 62, "disagree": 1, "too_close_to_tell": 15}, "mean_difference": -0.0592, "mean_absolute_difference_as_percent_of_the_mean_size": 21.6, "mean_absolute_difference_in_changes_between_members_as_percent_of_their_mean_size": 18.0}, "optB88-vdW against rev-vdW-DF2": {"on_each_member's_sign": {"agree": 10, "disagree": 0, "too_close_to_tell": 3}, "on_each_pair's_order": {"agree": 63, "disagree": 1, "too_close_to_tell": 14}, "mean_difference": 0.0208, "mean_absolute_difference_as_percent_of_the_mean_size": 19.4, "mean_absolute_difference_in_changes_between_members_as_percent_of_their_mean_size": 24.0}, "RPBE against rev-vdW-DF2": {"on_each_member's_sign": {"agree": 11, "disagree": 1, "too_close_to_tell": 1}, "on_each_pair's_order": {"agree": 57, "disagree": 3, "too_close_to_tell": 18}, "mean_difference": 0.0538, "mean_absolute_difference_as_percent_of_the_mean_size": 28.2, "mean_absolute_difference_in_changes_between_members_as_percent_of_their_mean_size": 35.4}}}, {"quantity": "the barrier, as the rise from the reactants to the highest of them, the top and the products, in eV", "methods_and_checks": ["Plane-wave PAW DFT. rev-vdW-DF2 made the structures and vibrations, from starts that learned potentials proposed, and r²SCAN+rVV10, optB88-vdW and RPBE are single points on those structures. optB88-vdW is close kin to rev-vdW-DF2, so their agreement shows little, and RPBE has no dispersion, so it binds large fragments too weakly. A star marks what is adsorbed. Each fragment is alone in its cell on a clean face, where a film that grows is crowded and rough. Energies are electronic, with no zero-point energy unless they say so. Against 15 barriers of small molecules on Ru, Rh, Ir and NiAl, derived from measurements (three are those of functionals that match molecular beams, one of them RPBE), the mean absolute error was 0.41 eV (46% of the mean size) in rev-vdW-DF2, 0.50 (55%) in r²SCAN+rVV10, 0.35 (39%) in optB88-vdW and 0.16 (18%) in RPBE. On average rev-vdW-DF2 put the 7 from the gas 0.56 eV (77%) too low, the 5 splittings on the surface 0.29 eV (31%) too low and the 3 recombinations 0.28 eV (22%) too high. In rev-vdW-DF2, 29 differences between them of over 0.2 eV (0.87 on average) were 58% off, and 86% had the right sign. So rev-vdW-DF2 missed our pass mark (0.2 eV and 25%, with differences under 50% off and 85% right in sign). RPBE met it. Trends between faces are barely tested. No measured case had a halogen, a precursor or a large ligand, or was on Mo or a silicide."], "members": [{"member": "Al₃Ta(110)", "rev-vdW-DF2": 1.53, "r²SCAN+rVV10": 1.72, "optB88-vdW": 1.54, "RPBE": 1.76}, {"member": "Al₃Ti(110)", "rev-vdW-DF2": 1.22, "r²SCAN+rVV10": 1.29, "optB88-vdW": 1.16, "RPBE": 1.27}, {"member": "D0₂₃-ZrAl₃(110)", "rev-vdW-DF2": 1.16, "r²SCAN+rVV10": 1.34, "optB88-vdW": 1.24, "RPBE": 1.39}, {"member": "Ir(100)", "rev-vdW-DF2": 1.18, "r²SCAN+rVV10": 1.25, "optB88-vdW": 1.2, "RPBE": 1.2}, {"member": "Mo₃Si(110)", "rev-vdW-DF2": 1.21, "r²SCAN+rVV10": 1.17, "optB88-vdW": 1.3, "RPBE": 1.43}, {"member": "NiSi₂(111)", "note": "CCHCHCHC* moves an atom of the slab by 0.81 Å, so it doesn't simply lie on the face as that was cut. The top moves an atom of the slab by 0.81 Å, so it doesn't simply lie on the face as that was cut. The minimum just after the top lies 0.37 eV below the products apart, so the way back from there is that much higher.", "rev-vdW-DF2": 1.2, "r²SCAN+rVV10": 1.2, "optB88-vdW": 1.27, "RPBE": 1.33}, {"member": "Rh(211)", "rev-vdW-DF2": 1.17, "r²SCAN+rVV10": 1.15, "optB88-vdW": 1.24, "RPBE": 1.22}, {"member": "Ru(0001)", "rev-vdW-DF2": 1.7, "r²SCAN+rVV10": 1.73, "optB88-vdW": 1.79, "RPBE": 1.82}, {"member": "Ru(10-11)", "rev-vdW-DF2": 1.08, "r²SCAN+rVV10": 1.11, "optB88-vdW": 1.15, "RPBE": 1.16}, {"member": "ScSi(010)", "rev-vdW-DF2": 1.75, "r²SCAN+rVV10": 1.76, "optB88-vdW": 1.69, "RPBE": 1.71}, {"member": "TaSi₂(10-12)", "note": "CHCHC* moves an atom of the slab by 0.76 Å, so it doesn't simply lie on the face as that was cut. The top moves an atom of the slab by 0.77 Å, so it doesn't simply lie on the face as that was cut.", "rev-vdW-DF2": 0.86, "r²SCAN+rVV10": 0.86, "optB88-vdW": 0.84, "RPBE": 0.92}, {"member": "γ-TiAl(110)", "rev-vdW-DF2": 1.47, "r²SCAN+rVV10": 1.5, "optB88-vdW": 1.47, "RPBE": 1.52}, {"member": "θ-CuAl₂(101)", "rev-vdW-DF2": 1.31, "r²SCAN+rVV10": 1.31, "optB88-vdW": 1.25, "RPBE": 1.21}], "agreement": {"margin": 0.05, "all methods but RPBE": {"on_each_member's_sign": {"agree": 13, "disagree": 0}, "on_each_pair's_order": {"agree": 51, "disagree": 6, "too_close_to_tell": 21}}, "all methods": {"on_each_member's_sign": {"agree": 13, "disagree": 0}, "on_each_pair's_order": {"agree": 50, "disagree": 10, "too_close_to_tell": 18}}, "r²SCAN+rVV10 against rev-vdW-DF2": {"on_each_member's_sign": {"agree": 13, "disagree": 0}, "on_each_pair's_order": {"agree": 57, "disagree": 0, "too_close_to_tell": 21}, "mean_difference": 0.0423, "mean_absolute_difference_as_percent_of_the_mean_size": 4.0, "mean_absolute_difference_in_changes_between_members_as_percent_of_their_mean_size": 26.6}, "optB88-vdW against rev-vdW-DF2": {"on_each_member's_sign": {"agree": 13, "disagree": 0}, "on_each_pair's_order": {"agree": 55, "disagree": 1, "too_close_to_tell": 22}, "mean_difference": 0.0231, "mean_absolute_difference_as_percent_of_the_mean_size": 4.2, "mean_absolute_difference_in_changes_between_members_as_percent_of_their_mean_size": 24.1}, "RPBE against rev-vdW-DF2": {"on_each_member's_sign": {"agree": 13, "disagree": 0}, "on_each_pair's_order": {"agree": 53, "disagree": 5, "too_close_to_tell": 20}, "mean_difference": 0.0846, "mean_absolute_difference_as_percent_of_the_mean_size": 8.2, "mean_absolute_difference_in_changes_between_members_as_percent_of_their_mean_size": 40.9}}}]}